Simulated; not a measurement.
{"formula": "Tl4I3Br", "space_group": "P2/c", "property": "relaxed structure and formation energy", "method": {"name": "r²SCAN+rVV10", "program": "our DFT code"}, "notes": ["A learned potential took the relaxation's first steps, and DFT finished it. No distortion of lower symmetry was looked for, except any that an order of spins or orbitals brings, so the crystal may be unstable against one.", "The values with spin–orbit coupling rest on a further run, with no atom moved. All the others leave it out. In our tests on six compounds, our DFT code and VASP differed by 0.01 eV per atom on average in the coupling's effect on the formation energy.", "The hull is built from a list of measured and predicted phases of these elements, in the same method. Most of those were relaxed by a learned potential and then loosely by DFT, which in a few left the potential's cell as it was.", "Without spin–orbit coupling, which lowers free atoms of Tl, Pb, Bi and Po, the cohesive energy is too high.", "A label such as Tl1 counts that element's sites, in the structure's order.", "The formation energy is relative to hcp Tl, solid I₂ and solid Br₂.", "Our list of phases has no other structure of this formula, so none was compared.", "Without spin–orbit coupling, the gap in r²SCAN+rVV10 of a halide of Tl or Pb is typically about 10% too narrow.", "With spin–orbit coupling a gap in r²SCAN+rVV10 is usually too narrow, so it needn't be nearer the real one than the gap without."], "values": {"formation_energy_eV_per_atom": -0.754, "energy_above_hull_meV_per_atom": 28, "cohesive_energy_eV_per_atom": 2.66, "band_gap_eV": 2.22, "gap_is_direct": true, "least_direct_gap_eV": 2.22, "density_g_per_cm3": 6.55, "volume_Å3_per_atom": 40.52, "magnetic_order": "none", "formation_energy_with_spin_orbit_eV_per_atom": -0.669, "band_gap_with_spin_orbit_eV": 1.89, "least_direct_gap_with_spin_orbit_eV": 1.89, "dimensions_of_bonding": 3, "is_polar": false, "nearest_neighbours_Å": {"Tl–Br": 3.32, "Tl–I": 3.42}, "neighbours": {"Tl1": "1 Br at 3.35 Å and 5 I at 3.42 to 3.53 Å [TlBrI₅ octahedron]", "Tl2": "2 Br at 3.32 and 3.34 Å and 4 I at 3.43 to 3.55 Å [TlBr₂I₄ octahedron]", "I1": "6 Tl (2 at 3.42 and 4 at 3.53 Å)", "I2": "6 Tl (4 at 3.43 and 2 at 3.55 Å)", "I3": "6 Tl (4 at 3.44 and 2 at 3.46 Å)", "Br": "6 Tl (2 at 3.32, 2 at 3.34 and 2 at 3.35 Å)"}, "lowest_mixture_of_other_formulas": [{"formula": "TlI", "space_group": "Cmcm", "share_of_atoms": 0.75, "formation_energy_eV_per_atom": -0.724, "structure_is_from": "the Materials Project"}, {"formula": "TlBr", "space_group": "Pm-3m", "share_of_atoms": 0.25, "formation_energy_eV_per_atom": -0.954, "structure_is_from": "the Materials Project"}], "energy_above_that_mixture_meV_per_atom": 28}, "structure": {"cell": {"a": 8.402, "b": 9.72, "c": 8.421, "beta": 109.5}, "sites": [["Tl", "4g", 0.2558, 0.1344, 0.0087], ["Tl", "4g", 0.2635, 0.3798, 0.4975], ["I", "2e", 0, 0.1219, 0.25], ["I", "2e", 0, 0.6232, 0.25], ["I", "2f", 0.5, 0.8763, 0.25], ["Br", "2f", 0.5, 0.3792, 0.25]], "relaxed_in": "r²SCAN+rVV10", "before_relaxation": {"source": "a calculated one from the Alexandria database", "space_group": "P2/c", "cell": {"a": 8.587, "b": 9.934, "c": 8.587, "beta": 109.54}, "sites": [["Tl", "4g", 0.2544, 0.131, 0.0077], ["Tl", "4g", 0.2623, 0.3816, 0.4974], ["I", "2e", 0, 0.1257, 0.25], ["I", "2e", 0, 0.6252, 0.25], ["I", "2f", 0.5, 0.8734, 0.25], ["Br", "2f", 0.5, 0.376, 0.25]]}}, "notes_on_the_results": {"notes": ["Through its 5 I and 1 Br, Tl1 shares edges with 12 Tl, and corners with 6 Tl (Tl–Br/I–Tl 176 to 178°). Through its 4 I and 2 Br, Tl2 shares edges with 12 Tl, and corners with 6 Tl (Tl–Br/I–Tl 178 to 180°).", "The relaxed crystal is itself among the listed phases, one from Alexandria.", "No moments survive from a start with parallel spins.", "The band gap is direct, at Γ."], "on_the_method": {"known_error": "On compounds with a large volume per atom in our tests, it missed measured formation enthalpies by 0.06 eV per atom and volumes by 1.7% on average. Its competing phases and elements may have used any of our builds. Put on one zero, their energies agreed within 0.13 meV per atom in nine of ten, but about one magnetic run in fifty ended in another state."}}, "run_times": {"relaxation_and_ground_state": ["The learned potential PET-MAD, first guess at the structure, which DFT may not use (16 atoms): 11 s on 4 vCPUs (AMD EPYC).", "Our DFT code, r²SCAN+rVV10 single point (16 atoms, 16 k-points, spin-polarised): 16 s on 16 vCPUs (Intel Xeon).", "Our DFT code, r²SCAN+rVV10 single point (16 atoms, 8 k-points): 21 s on 4 vCPUs (Intel Xeon).", "Our DFT code, r²SCAN+rVV10 relaxation, 2 runs (16 atoms): 21 s (16 k-points, 6 steps) and 28 s (60 k-points, 3 steps) on 16 vCPUs (Intel Xeon).", "Our DFT code, r²SCAN+rVV10 single point with band energies, 2 runs (16 atoms, 16 k-points): 16 s (bands at 22 k-points) and 43 s (bands at 68 k-points) on 16 vCPUs (Intel Xeon).", "Our DFT code, r²SCAN+rVV10+SOC single point with band energies, 2 runs (16 atoms, 8 k-points): 10 s (bands at 11 k-points) and 32 s (with a search for the band edges over many further k-points) on 16 vCPUs.", "Together these used 46 vCPU-minutes."]}}